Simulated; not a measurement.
{"formula": "MgNi2Bi4", "space_group": "Cmcm", "property": "electric field gradients and quadrupole couplings", "method": {"name": "r²SCAN+rVV10", "program": "our DFT code", "known_error": "In our tests on 74 crystals, 83 quadrupole couplings of various elements lay typically 10% from the measured ones, and within 25% four times in five, though small ones can be far off."}, "notes": ["The gradients are for atoms at rest. Vzz is the tensor's principal value of largest size. A coupling is the size of eQVzz/h, for the isotope's tabulated quadrupole moment Q (Stone, IAEA, INDC(NDS)-0833, 2021, and for Bi arXiv:2503.19488). A site's number counts its element's sites in the structure's order. The gradients are calculated with harder PAW data than usual, which can change the gradients at elements other than Bi by about a tenth.", "Spin–orbit coupling is left out, which can move the gradients at and beside Bi. In our tests it moved some heavy elements' by next to nothing, and Bi's in Bi₂Se₃ by over half."], "caution": "Some of these results are doubtful; see the notes after them.", "structure": {"cell": {"a": 3.998, "b": 13.25, "c": 12.659}, "sites": [["Mg", "4c", 0, 0.203, 0.25], ["Ni", "4c", 0, 0.0103, 0.25], ["Ni", "4c", 0, 0.3954, 0.25], ["Bi", "8f", 0, 0.1584, 0.6192], ["Bi", "8f", 0, 0.4361, 0.6173]], "relaxed_in": "r²SCAN+rVV10", "starting_structure": "a calculated one from the Open Quantum Materials Database"}, "values": {"sites": {"Mg": {"Vzz_1e21_V_per_m2": -2.9, "asymmetry": 0.24, "isotope": "25Mg", "quadrupole_coupling_size_MHz": 14.0, "highest_NQR_line_MHz": 4.15}, "Ni1": {"Vzz_1e21_V_per_m2": -1.39, "asymmetry": 0.37, "isotope": "61Ni", "quadrupole_coupling_size_MHz": 5.45, "highest_NQR_line_MHz": 2.78}, "Ni2": {"Vzz_1e21_V_per_m2": -0.88, "asymmetry": 0.48, "isotope": "61Ni", "quadrupole_coupling_size_MHz": 3.45, "highest_NQR_line_MHz": 1.79}, "Bi1": {"Vzz_1e21_V_per_m2": 23.4, "asymmetry": 0.69, "Vzz_axis": "at 82° to its shortest bond (to Ni)", "isotope": "209Bi", "quadrupole_coupling_size_MHz": 239, "highest_NQR_line_MHz": 38.3}, "Bi2": {"Vzz_1e21_V_per_m2": 19.6, "asymmetry": 0.43, "Vzz_axis": "at 87° to its shortest bond (to Ni)", "isotope": "209Bi", "quadrupole_coupling_size_MHz": 200, "highest_NQR_line_MHz": 32.8}}}, "ground_state": {"method": "r²SCAN+rVV10", "program": "our DFT code", "energy_above_hull_meV_per_atom": 0, "magnetic_order": "none"}, "notes_on_the_results": {"notes": ["By Löwdin's projections, Bi1's p orbital along the axis of Vzz holds 1.11 electrons, and the two across it 1.16 each on average; Bi2's p orbital along the axis of Vzz holds 1.11 electrons, and the two across it 1.15 each on average. These counts move charge from anions to cations, so they compare only between sites with like neighbours, and to about 0.03 electron. In our tests an imbalance of under 0.2 electron followed the gradient poorly.", "The gradient at Ni1 and Ni2 is less sure than the known error says. In our repeats of gradients over 0.3 × 10²¹ V/m² that passed our other checks, our DFT code's and VASP's sizes differed by over a quarter at 17 of 48 sites of Ni and 12 of 44 of Ir, against 4% of all others.", "At Mg, Ni1 and Ni2, a coarser mesh of k-points may change the gradient by up to a quarter, or by 0.04 × 10²¹ V/m² where it is small."]}, "run_times": {"this_property": ["Our DFT code, r²SCAN+rVV10 single point with electric field gradients, 2 runs (14 atoms, 800 eV cutoff): 51 s (324 k-points) and 79 s (640 k-points) on 16 vCPUs (AMD EPYC).", "Our DFT code, r²SCAN+rVV10 single point (14 atoms, 288 k-points): 15 s on 16 vCPUs (AMD EPYC).", "Together these used 39 vCPU-minutes."]}}